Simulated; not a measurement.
{"formula": "CsNaNpBr5", "space_group": "C2/c", "property": "relaxed structure and formation energy", "method": {"name": "r²SCAN+U (U = 1 eV on Np)", "program": "dft", "known_error": "On 18 oxides and halides of Np and Pu in our tests, each left out of the fit of its elements' energies, it missed measured formation enthalpies by 0.04 eV per atom on average, but, partly against estimated enthalpies, it put some halides 0.05 to 0.27 too low."}, "notes": ["A learned potential took the relaxation's first steps, and DFT finished it. No distortion of lower symmetry was looked for, except any that an order of spins or orbitals brings, so the crystal may be unstable against one.", "The values with spin–orbit coupling rest on a further run, with no atom moved and the spins started along c. All the others leave it out.", "The hull is built from a list of measured and predicted phases of these elements, in the same method. Most of those were relaxed by a learned potential and then loosely by DFT, which in a few left the potential's cell as it was.", "The energies of the metals with a U, and of O₂, F₂ and Cl₂, each have a shift that is fitted to measured formation enthalpies.", "In our tests on halides, partly against estimated enthalpies, the method favoured trivalent Np too much, by up to 0.25 eV per atom, which bears on the energy above the hull.", "A label such as Br1 counts that element's sites, in the structure's order.", "The formation energy is relative to bcc Cs, bcc Na, Np's fitted energy and solid Br₂.", "Our list of phases has no other structure of this formula, so none was compared.", "The moments on neptunium are the spins alone, without the orbital moment, which opposes the spin and is usually as large or larger. The real moments on neptunium, and their order, may be quite different, or they may vanish.", "Neptunium has no stable isotope, so this crystal is radioactive.", "The formation energy isn't corrected for spin–orbit coupling.", "In our tests on NpO₂ and PuO₂, the gap in r²SCAN+U was 0.9 to 1.4 eV too narrow (against the measured gaps in McCleskey et al., J. Appl. Phys. 113, 013515, 2013).", "With spin–orbit coupling a gap in r²SCAN+U is usually too narrow, so it needn't be nearer the real one than the gap without.", "r²SCAN+U can choose the wrong magnetic order, or give one to a crystal that really has none."], "caution": "Some of these results are doubtful; see the notes after them.", "values": {"formation_energy_eV_per_atom": -1.926, "energy_above_hull_meV_per_atom": 49, "band_gap_eV": 2.69, "gap_is_direct": true, "least_direct_gap_eV": 2.69, "density_g_per_cm3": 3.96, "volume_Å3_per_atom": 41.57, "magnetic_order": "ferromagnetic", "kind_of_order_is_decided_in_this_method": false, "net_moment_μB_per_formula_unit": 4.0, "band_gap_with_spin_orbit_eV": 2.53, "dimensions_of_bonding": 3, "is_polar": false, "nearest_neighbours_Å": {"Na–Br": 2.82, "Np–Br": 2.9, "Cs–Br": 3.62}, "neighbours": {"Cs": "9 Br at 3.62 to 4.47 Å", "Na": "4 Br (2 at 2.82 and 2 at 2.86 Å) [NaBr₄ tetrahedron, angles 99 to 123°]", "Np": "6 Br (2 at 2.90, 2 at 2.91 and 2 at 2.92 Å) [NpBr₆ octahedron, angles 83 to 97°]", "Br1": "2 Np at 2.92 Å (137° apart) and 1 Cs at 3.65 Å", "Br2": "1 Na at 2.82 Å, 1 Np at 2.90 Å and 2 Cs at 3.62 and 4.06 Å", "Br3": "1 Na at 2.86 Å, 1 Np at 2.91 Å and 2 Cs at 3.69 and 4.47 Å"}, "lowest_mixture_of_other_formulas": [{"formula": "Cs2NpBr5", "space_group": "Pnma", "share_of_atoms": 0.5, "formation_energy_eV_per_atom": -2.06, "structure_is_by_analogy": true}, {"formula": "NaBr", "space_group": "Fm-3m", "share_of_atoms": 0.25, "formation_energy_eV_per_atom": -1.807, "structure_is_from": "the Materials Project"}, {"formula": "NpBr3", "space_group": "P6_3/m", "share_of_atoms": 0.25, "formation_energy_eV_per_atom": -1.975, "structure_is_from": "the Materials Project"}], "energy_above_that_mixture_meV_per_atom": 49}, "structure": {"cell": {"a": 9.517, "b": 13.653, "c": 10.879, "beta": 109.79}, "sites": [["Cs", "4e", 0, 0.3454, 0.25], ["Na", "4e", 0, 0.6819, 0.25], ["Np", "4a", 0, 0, 0], ["Br", "4e", 0, 0.078, 0.25], ["Br", "8f", 0.1038, 0.1953, 0.5912], ["Br", "8f", 0.1911, 0.4428, 0.9478]], "relaxed_in": "r²SCAN+U (U = 1 eV on Np)", "before_relaxation": {"source": "a calculated one from the Alexandria database", "space_group": "C2/c", "cell": {"a": 9.795, "b": 13.746, "c": 11.059, "beta": 111.98}, "sites": [["Cs", "4e", 0, 0.3388, 0.25], ["Na", "4e", 0, 0.6877, 0.25], ["Np", "4a", 0, 0, 0], ["Br", "4e", 0, 0.0685, 0.25], ["Br", "8f", 0.0991, 0.1955, 0.5861], ["Br", "8f", 0.1967, 0.445, 0.9358]]}}, "notes_on_the_results": {"notes": ["Through its 4 Br, Na shares corners with 4 Np. Through its 6 Br, Np shares corners with 4 Na and 2 Np (Np–Br–Np 137°). That count leaves out Cs.", "The magnetic order is undecided, since the lowest states are too close to rank with confidence.", "Occupations of the f shells' natural orbitals, out of 1 for each spin, with U = 1 eV on Np: Np, majority 1.00 × 4, 0.04 × 2, 0.01 and minority 0.04, 0.03 × 2, 0.01 × 3, 0.00. These 5f orbitals are found without spin–orbit coupling, which would mix them, so the real states are combinations of them.", "The electrons with a U may settle in several states, and this is the lowest that a search found in this cell.", "The band gap is direct, at Γ. Both edges of the gap belong to the majority spin."]}, "run_times": {"relaxation_and_ground_state": ["The learned potential PET-OMat, first guess at the structure, which DFT may not use (16 atoms): 9 s on 4 vCPUs (AMD EPYC).", "r²SCAN+U single point, 7 runs (16 atoms, spin-polarised): from 19 s (16 k-points, light settings) to 13 min (18 k-points) on 4 vCPUs, summing to 15 min.", "r²SCAN+U single point, 7 runs (spin-polarised): from 15 s (16 atoms, 18 k-points, light settings) to 4.4 min (32 atoms, 30 k-points) on 16 vCPUs, summing to 12 min.", "r²SCAN+U search for the lowest filling of the orbitals, 2 runs (16 atoms, 9 k-points, spin-polarised, light settings): 50 s to 2.6 min each on 4 vCPUs (AMD EPYC).", "r²SCAN+U relaxation, 5 runs (spin-polarised): from 84 s (16 atoms, 63 k-points, 2 steps) to 4.8 min (32 atoms, 32 k-points, 2 steps) on 16 vCPUs, summing to 17 min.", "r²SCAN+U relaxation, 2 runs (32 atoms, spin-polarised, 2 steps): 4.0 min (32 k-points) and 4.3 min (30 k-points) on 32 vCPUs (AMD EPYC).", "r²SCAN+U single point with band energies, 3 runs (16 atoms, spin-polarised): from 15 s (12 k-points, bands at 11 k-points) to 43 s (64 k-points, bands at 21 k-points) on 16 vCPUs (AMD EPYC), summing to 99 s.", "r²SCAN+U+SOC single point with band energies, 2 runs (16 atoms, 12 k-points): 2.2 min (bands at 11 k-points) and 13 min (with a search for the band edges over many further k-points) on 16 vCPUs (AMD EPYC).", "Together these used 18 vCPU-hours."]}}